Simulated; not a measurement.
{"material": "amorphous In₆₁Si₂₀Mg₁₉ oxide", "nominal_atomic_percent": {"In": 24.35, "Mg": 7.58, "O": 60.08, "Si": 7.98}, "how_its_cells_were_made": "The learned potential PET-MAD-S 1.6 cooled 6 melts of about 99 atoms (starting temperature 3400 to 4100 K) at 78 to 220 K/ps, with its pressure corrected to DFT's, to 45% of their starting temperature, and then to 300 K in a few ps. VASP, in r²SCAN+rVV10 without spin, then relaxed each glass's atoms and volume at 0 K. Springs kept the hot anions from pairing. So fast a quench leaves more disorder than a real glass has, and the composition may really crystallise or unmix.", "cells": 6, "density": {"method": "The volume that VASP's r²SCAN+rVV10 gave after the learned potential's quench.", "known_error": "It was 4% from the measured density (root mean square) in 45 oxide glasses and dense films.", "g_per_cm3": 5.42}, "thermal_conductivity": {"method": "Calculated by the harmonic theory of Allen and Feldman, in r²SCAN+rVV10 without spin, by our plane-wave PAW DFT code. That relaxed each cell's atoms again at its volume, to 0.003 eV/Å, and found its force constants by perturbation theory, at 500 eV and Γ. They were interpolated to 4×4×4 wavevectors, with the long-ranged forces of the Born charges. A mode's diffusivity sums its couplings to the others by the heat flux, and we gave that sum's delta function a Gaussian's standard deviation of 1.1 to 1.2 meV, which is four spacings of the lower half of the modes. The modes have Bose–Einstein statistics, and the structure is frozen at every temperature. Anharmonicity, the long free paths of sound waves, any electrons' heat and a film's interfaces are left out.", "known_error": "It usually reads low, and it failed its check on films. For about 55 bulk oxide glasses at room temperature, it gave a median 0.8 of the measured value, and 0.65 to 1.1 for eight in ten. About a quarter of those were measured as diffusivities, which we multiplied by our own heat capacities. For 19 oxide and nitride films the median was 0.8 too, but that range was 0.5 to 1.6, and it predicted the changes between one laboratory's films no better than assuming none. In–Zn and In–Ga–Zn oxides read 0.45 to 0.75, and no oxide of Hf or Zr could be checked. Other temperatures are nearly unchecked, and the cold values can be much lower still, as Si₃N₄'s was at 100 K.", "numerical_tests": "In tests on three to fourteen oxide cells each, other k-points, a higher cutoff or HSE06 moved the value at 300 K by under 2%. Twice the atoms moved Al₂O₃'s by 2%, and SiO₂'s by −1 ± 8%. VASP's force constants, with our own sum, agreed within 3% in two cells.", "at_300_k_w_per_m_k": 0.705, "its_standard_error_over_the_cells": 0.02, "by_cell_at_300_k_w_per_m_k": {"1": 0.701, "2": 0.743, "3": 0.635, "4": 0.742, "5": 0.693, "6": 0.714}, "thermal_diffusivity_at_300_k_mm2_per_s": 0.294, "by_temperature_w_per_m_k": {"100 K": 0.389, "150 K": 0.516, "200 K": 0.603, "250 K": 0.663, "300 K": 0.705, "400 K": 0.756, "500 K": 0.784, "600 K": 0.801}}, "minimum_thermal_conductivity": {"method": "Cahill and Pohl's formula, for comparison, with the speeds of sound from Voigt's averages of VASP's r²SCAN+rVV10 elastic constants. For those a learned potential proposed how the ions follow a strain.", "known_error": "For about 75 oxides and nitrides, the value at 300 K was a median 1.0 times the measured one, and 0.7 to 1.6 for eight in ten. Such cells' Young's moduli average about a fifth under the measured ones, so the speeds are probably a tenth low.", "longitudinal_and_transverse_speeds_km_per_s": [5.13, 2.63], "at_300_k_w_per_m_k": 0.94, "at_high_temperature_w_per_m_k": 1.1}, "thermodynamics": {"method": "Our harmonic sums over the same r²SCAN+rVV10 modes of our DFT code, at constant volume.", "known_error": "They weren't checked against measurements. They leave out anharmonicity, expansion, the glass transition and the configurational entropy.", "heat_capacity_j_per_g_k": {"100 K": 0.186, "150 K": 0.277, "200 K": 0.349, "250 K": 0.402, "300 K": 0.442, "400 K": 0.496, "500 K": 0.527, "600 K": 0.547}, "vibrational_entropy_at_300_k_j_per_k_and_mole_of_atoms": 19.7, "zero_point_energy_mev_per_atom": 72.2}, "vibrations": {"method": "Our sums over the same harmonic r²SCAN+rVV10 modes and Allen–Feldman diffusivities of our DFT code, with the cells pooled. A participation ratio is 1 where all atoms share a mode's energy equally.", "known_error": "They weren't checked against measurements. In four cells of various glasses, VASP's wavenumbers agreed within about 5 cm⁻¹ (root mean square). So small a cell describes the lowest band poorly, and overstates a localised mode's participation ratio.", "columns": ["per cent of the modes", "their mean diffusivity in mm²/s", "per cent of the conductivity at 300 K", "their mean participation ratio at Γ", "per cent of the infrared intensity at Γ, by the Born charges of every cell"], "by_wavenumber_per_cm": {"0 to 100": [9.5, 0.542, 23.5, 0.22, 1.4], "100 to 200": [18.9, 0.369, 30.8, 0.32, 6.1], "200 to 300": [14.9, 0.264, 16.2, 0.38, 10.1], "300 to 400": [13.9, 0.227, 11.6, 0.31, 13.5], "400 to 500": [12.6, 0.211, 8.4, 0.29, 19.3], "500 to 600": [12.4, 0.202, 6.8, 0.26, 14.6], "600 to 700": [6.8, 0.119, 1.8, 0.12, 6.0], "700 to 800": [1.3, 0.023, 0.1, 0.04, 1.7], "800 to 900": [4.0, 0.054, 0.3, 0.06, 9.6], "900 to 1000": [4.0, 0.111, 0.5, 0.08, 12.8], "1000 to 1100": [1.7, 0.08, 0.1, 0.05, 5.0]}}, "dielectric_response": {"method": "Perturbation theory in r²SCAN+rVV10 by our DFT code, on a shifted 2×2×2 mesh, with the ions' part from the harmonic modes at Γ. One soft mode can dominate that part in a cell, so these are medians over every cell.", "known_error": "These weren't themselves checked against measurements. In 356 oxide cells both constants were a median 2% above those of a method in VASP, whose static constant erred by about 25% against measured oxides. That one was 1.6 to 1.8 times too high for five of nine films with much La or Zr, and only 0.4 to 0.6 of the four highest measured constants, those of Nb₂O₅, SrTa₂O₆, LaLuO₃ and a bismuth borate.", "electronic_dielectric_constant": 3.69, "static_dielectric_constant": 14.4, "mean_born_charges_e": {"In": 3.19, "Mg": 2.09, "O": -1.98, "Si": 3.18}}, "notes_on_the_results": {"remarks": ["1 of the 6 melts showed Bragg peaks at first, and ended amorphous only when cooled again, faster."]}, "run_times": ["r²SCAN+rVV10 relaxation, perturbation theory with a field and Allen–Feldman sums in our DFT code, 6 runs (98 to 100 atoms): 495 to 632 s each on 16 vCPUs (AMD EPYC)."]}